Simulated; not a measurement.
{"formula": "MgTi2W", "space_group": "P4/mmm", "property": "orbital make-up of the electronic states", "method": {"name": "r²SCAN, with Löwdin's projections of the states", "program": "our DFT code", "known_error": "In our tests on 61 crystals, our DFT code and VASP agreed within 0.05 eV on a centre and 1 point on a share nine times in ten, but another choice of orbitals often changes a share by 10 to 60% of itself, and typically moves a centre by 0.1 eV, or by 0.3 for an early metal's d and 0.7 for a metal's p."}, "notes": ["Our DFT code projects the states on free atoms' orbitals, made orthogonal by Löwdin's method, and our own script averages over energy, so counts and shares are approximate.", "A shell's centre is the mean energy of the middle 80% of its filled states, over all its element's atoms, and its marks are the means around their 10% and 90% points. Its count includes its share of the bonds, so a formally empty shell has one too.", "Energies are from the Fermi level, and states are counted down to −17 eV. A shell may have gaps between its marks, so its centre is a mean and needn't be a level. Weight in a distant band can pull a mark far out, and the centre too.", "Densities of states are of both spins, and are converged to about 5%, except beside narrow peaks and in dips. Those at the Fermi level are averaged over about 0.1 eV, so beside a steep edge they take in its tail.", "The rest of the states lies in shells that aren't named, such as most elements' outer s, or in no orbital, as between the atoms. Most metals' empty p shells aren't projected on, so their neighbours' counts and shares take in part of that weight.", "These states are calculated without spin–orbit coupling, which would split W 5d."], "structure": {"cell": {"a": 3.245, "c": 6.746}, "sites": [["Mg", "1a", 0, 0, 0], ["Ti", "2h", 0.5, 0.5, 0.2881], ["W", "1b", 0, 0, 0.5]], "relaxed_in": "r²SCAN", "starting_structure": "a calculated one from the Alexandria database"}, "values": {"filled_shells": {"Ti 3d": {"electrons_per_atom": 3.0, "centre_eV": -1.48, "lower_mark_eV": -3.2, "upper_mark_eV": -0.3}, "W 5d": {"electrons_per_atom": 5.3, "centre_eV": -1.9, "lower_mark_eV": -3.4, "upper_mark_eV": -0.7}}, "states_at_the_fermi_level_per_eV_per_atom": 0.88, "mean_states_per_eV_per_atom_in_ranges_from_the_fermi_level": {"−1.5 to 0 eV": 1.09, "−0.3 to 0 eV": 0.85, "0 to 0.3 eV": 1.02, "0 to 1.5 eV": 0.99}, "shares_at_the_fermi_level_percent": {"Ti 3d": 65, "W 5d": 14, "the rest": 21}, "states_at_the_fermi_level_per_eV_per_atom_of_its_element": {"Ti 3d": 1.14, "W 5d": 0.5}}, "ground_state": {"method": "r²SCAN", "program": "our DFT code", "energy_above_hull_meV_per_atom": 84, "magnetic_order": "none"}, "notes_on_the_results": {"notes": ["Within 1.5 eV of the Fermi level the density of states, per eV and atom and averaged over about 0.1 eV, is highest (1.70) at +1.25 eV. Within 1.5 eV of the Fermi level it is lowest (0.45) at +0.50 eV."]}, "run_times": {"this_property": ["Our DFT code, r²SCAN single point with density of states (4 atoms, 726 k-points, 4,000-point k-mesh for the density of states): 18 s on 4 vCPUs (AMD EPYC)."]}}